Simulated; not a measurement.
{"formula": "LiSrSnN", "space_group": "I4mm", "property": "Mössbauer parameters", "of": {"nucleus": "119Sn"}, "method": {"name": "r²SCAN", "program": "dft", "known_error": "In our tests its isomer shifts missed 27 measured ones by 0.12 mm/s on average, and its splittings were typically a quarter off, and too large for tin(II)."}, "notes": ["The parameters are for atoms at rest. Velocities are for the γ ray of 23.87 keV. The splitting has the sign of eQVzz, for the excited level's tabulated quadrupole moment Q of −132 mb (Stone, IAEA, INDC(NDS)-0833, 2021).", "The isomer shift is against CaSnO₃ or SnO₂, from the density at the nucleus by a straight line that is fitted to the measured shifts of 27 sites. How well it ranks similar crystals hasn't been tested.", "Spin–orbit coupling is left out, which can move the gradients at and beside Sn. In our tests it moved some heavy elements' by next to nothing, and Bi's in Bi₂Se₃ by over half."], "structure": {"cell": {"a": 3.807, "c": 10.976}, "sites": [["Li", "2a", 0, 0, 0], ["Sr", "2a", 0, 0, 0.329], ["Sn", "2a", 0, 0, 0.6361], ["N", "2a", 0, 0, 0.8244]], "relaxed_in": "r²SCAN", "starting_structure": "a guess, made by putting other elements into another crystal's structure, and relaxing or resizing it with learned potentials"}, "values": {"sites": {"Sn": {"isomer_shift_mm_per_s": 2.1, "quadrupole_splitting_mm_per_s": 1.33, "Vzz_1e21_V_per_m2": -16.1, "asymmetry": 0, "Vzz_axis": "along c (towards a neighbouring N)"}}}, "ground_state": {"method": "r²SCAN", "program": "dft", "energy_above_hull_meV_per_atom": 5, "magnetic_order": "none"}, "notes_on_the_results": {"notes": ["By Löwdin's projections, Sn's valence shell holds 1.38 s and 2.60 p electrons, of which the p orbital along the axis of Vzz holds 0.78 electrons, and the two across it 0.91 each on average. These counts move charge from anions to cations, so they compare only between sites with like neighbours, and to about 0.03 electron. In our tests an imbalance of under 0.2 electron followed the gradient poorly. In a few test crystals an s electron was worth about +3.6 mm/s of shift, and a p electron −0.4."]}, "run_times": {"this_property": ["r²SCAN single point with electric field gradients (4 atoms, 12,348 k-points): 21 s on 16 vCPUs (Intel Xeon).", "r²SCAN single point with electric field gradients (4 atoms, 5,400 k-points): 34 s on 4 vCPUs (Intel Xeon).", "r²SCAN single point (4 atoms, 2,700 k-points): 26 s on 4 vCPUs (Intel Xeon).", "Together these used 9.6 vCPU-minutes."]}}